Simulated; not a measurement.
{"formula": "Ba2In2Si3O10S", "space_group": "Pca2_1", "property": "electric field gradients and quadrupole couplings", "method": {"name": "r²SCAN", "program": "dft", "known_error": "In our tests on 74 crystals, 83 quadrupole couplings of various elements lay typically 10% from the measured ones, and within 25% four times in five, though small ones can be far off."}, "notes": ["The gradients are for atoms at rest. Vzz is the tensor's principal value of largest size. A coupling is the size of eQVzz/h, for the isotope's tabulated quadrupole moment Q (Stone, IAEA, INDC(NDS)-0833, 2021). A site's number counts its element's sites in the structure's order.", "Spin–orbit coupling is left out, which can move the gradients at and beside In. In our tests it moved some heavy elements' by next to nothing, and Bi's in Bi₂Se₃ by over half.", "The remaining notes are on the crystal's structure and ground state.", "The gap in r²SCAN is typically 20 to 30% too narrow, by our tests."], "caution": "Some of these results are doubtful; see the notes after them.", "values": {"sites": {"Ba1": {"Vzz_1e21_V_per_m2": -15.2, "asymmetry": 0.35, "isotope": "137Ba", "quadrupole_coupling_size_MHz": 86.8, "highest_NQR_line_MHz": 44.2}, "Ba2": {"Vzz_1e21_V_per_m2": -11.7, "asymmetry": 0.63, "isotope": "137Ba", "quadrupole_coupling_size_MHz": 66.5, "highest_NQR_line_MHz": 35.4}, "In1": {"Vzz_1e21_V_per_m2": 12.9, "asymmetry": 0.37, "Vzz_axis": "towards a neighbouring O", "isotope": "115In", "quadrupole_coupling_size_MHz": 240, "highest_NQR_line_MHz": 39.6}, "In2": {"Vzz_1e21_V_per_m2": 4.44, "asymmetry": 0.08, "Vzz_axis": "at 83° to its shortest bond (to O)", "isotope": "115In", "quadrupole_coupling_size_MHz": 82.9, "highest_NQR_line_MHz": 13.8}, "Si1": {"Vzz_1e21_V_per_m2": 2.86, "asymmetry": 0.26}, "Si2": {"Vzz_1e21_V_per_m2": -2.9, "asymmetry": 0.57}, "Si3": {"Vzz_1e21_V_per_m2": 3.39, "asymmetry": 0.96}, "O1": {"Vzz_1e21_V_per_m2": 6.32, "asymmetry": 0.77, "isotope": "17O", "quadrupole_coupling_size_MHz": 3.91, "highest_NQR_line_MHz": 1.07}, "O2": {"Vzz_1e21_V_per_m2": 6.71, "asymmetry": 0.34, "isotope": "17O", "quadrupole_coupling_size_MHz": 4.16, "highest_NQR_line_MHz": 1.22}, "O3": {"Vzz_1e21_V_per_m2": 7.89, "asymmetry": 0.21, "isotope": "17O", "quadrupole_coupling_size_MHz": 4.88, "highest_NQR_line_MHz": 1.45}, "O4": {"Vzz_1e21_V_per_m2": -4.9, "asymmetry": 0.57, "isotope": "17O", "quadrupole_coupling_size_MHz": 3.03, "highest_NQR_line_MHz": 0.861}, "O5": {"Vzz_1e21_V_per_m2": 5.14, "asymmetry": 0.74, "isotope": "17O", "quadrupole_coupling_size_MHz": 3.18, "highest_NQR_line_MHz": 0.879}, "O6": {"Vzz_1e21_V_per_m2": -6.31, "asymmetry": 0.51, "isotope": "17O", "quadrupole_coupling_size_MHz": 3.91, "highest_NQR_line_MHz": 1.12}, "O7": {"Vzz_1e21_V_per_m2": 7.2, "asymmetry": 0.2, "isotope": "17O", "quadrupole_coupling_size_MHz": 4.46, "highest_NQR_line_MHz": 1.33}, "O8": {"Vzz_1e21_V_per_m2": 6.49, "asymmetry": 0.17, "isotope": "17O", "quadrupole_coupling_size_MHz": 4.02, "highest_NQR_line_MHz": 1.2}, "O9": {"Vzz_1e21_V_per_m2": 3.96, "asymmetry": 0.05, "isotope": "17O", "quadrupole_coupling_size_MHz": 2.45, "highest_NQR_line_MHz": 0.735}, "O10": {"Vzz_1e21_V_per_m2": 6.41, "asymmetry": 0.11, "isotope": "17O", "quadrupole_coupling_size_MHz": 3.97, "highest_NQR_line_MHz": 1.19}, "S": {"Vzz_1e21_V_per_m2": -8.6, "asymmetry": 0.8, "isotope": "33S", "quadrupole_coupling_size_MHz": 14.4, "highest_NQR_line_MHz": 7.95}}}, "structure": {"cell": {"a": 23.124, "b": 5.307, "c": 8.812}, "sites": [["Ba", "4a", 0.0936, 0.1276, 0], ["Ba", "4a", 0.2248, 0.1432, 0.3487], ["In", "4a", 0.0646, 0.1187, 0.5187], ["In", "4a", 0.1516, 0.5443, 0.6792], ["Si", "4a", 0.0121, 0.6284, 0.7426], ["Si", "4a", 0.1071, 0.6213, 0.3047], ["Si", "4a", 0.2037, 0.6197, 0.0543], ["O", "4a", 0.0114, 0.7655, 0.9066], ["O", "4a", 0.0141, 0.8249, 0.6029], ["O", "4a", 0.0503, 0.5175, 0.2154], ["O", "4a", 0.0633, 0.4162, 0.7328], ["O", "4a", 0.1067, 0.9221, 0.3237], ["O", "4a", 0.1164, 0.4535, 0.4569], ["O", "4a", 0.1609, 0.5258, 0.1963], ["O", "4a", 0.1776, 0.4781, 0.905], ["O", "4a", 0.2032, 0.9204, 0.0502], ["O", "4a", 0.2352, 0.4807, 0.5901], ["S", "4a", 0.1532, 0.0051, 0.6746]], "relaxed_in": "r²SCAN", "starting_structure": "a calculated one from the Materials Project"}, "ground_state": {"method": "r²SCAN", "program": "dft", "energy_above_hull_meV_per_atom": 0, "magnetic_order": "none"}, "notes_on_the_results": {"notes": ["By Löwdin's projections, In1's p orbital along the axis of Vzz holds 0.36 electrons, and the two across it 0.41 each on average; In2's p orbital along the axis of Vzz holds 0.47 electrons, and the two across it 0.40 each on average. These counts move charge from anions to cations, so they compare only between sites with like neighbours, and to about 0.03 electron. In our tests an imbalance of under 0.2 electron followed the gradient poorly.", "Where the asymmetry is near 1, Vzz's sign and axis say little."]}, "run_times": {"this_property": ["r²SCAN single point with electric field gradients (72 atoms, 48 k-points): 79 s on 16 vCPUs (AMD EPYC).", "r²SCAN single point (72 atoms, 48 k-points): 2.1 min on 16 vCPUs (AMD EPYC).", "Together these used 55 vCPU-minutes."]}}